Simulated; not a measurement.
{"material": "AuAl₂ on AlGaN₂(0001)", "family": "contacts to nitride semiconductors", "design": {"semiconductor": "AlGaN2", "face": "(0001)", "contact": "AuAl2"}, "name": "AuAl₂ on AlGaN₂(0001)", "semiconductor": "AlGaN2", "semiconductor_face": "(0001)", "contact": "AuAl2", "contact_structure": "fluorite type", "contact_space_group": "Fm-3m", "spin": "none, so any magnetic order is left out", "terminating_element": null, "segregated_element": null, "method": "Periodic cells of alternating semiconductor and contact, each with two interfaces and its own orientation of the contact, which takes the strain. The learned potential PET-MAD chose each cell's endings and arrangement. Our DFT code then relaxed all but the semiconductor's middle in r²SCAN (PAW, 480 eV). A barrier joins r²SCAN's Fermi level to the bulk's HSE06 band edges through the electrostatic potential in that middle, with spin–orbit coupling in the valence edge. It is the named face's, and the interface energy is the mean of that face's and the opposite one's. The interface energy is against the bulk semiconductor and the strained contact, whose strain energy is the learned potential's, at the chemical potentials given, which are in the middle of any range that is left free, and against the pure element for any added atoms. That with no reservoir has each cell at the potentials that favour it least, of those that the two crystals allow with the difference between the two mixed elements held as given. A relaxation has settled once its forces are under 0.12 eV/Å and the next step promises under 0.03 eV, or once they are under 0.35 eV/Å and two steps have gained under 0.03 eV.", "check_against_measurements": {"summary": "This method failed its comparison with measurements on such contacts. Against published electron barriers of 13 contacts on GaN and AlN, it was 1.16 eV off (root mean square), though studies of n-type and p-type layers differ by more than that among themselves. Within one study, the difference between two contacts was 1.00 eV off, which is worse than the 0.42 eV of predicting none. AlGaN₂, BN, most compounds and interface energies are unchecked. That comparison came before the search was made to favour stoichiometric faces, and a rerun of most of its cases was still worse than predicting none. The calculated gaps of GaN and AlN are 3.15 and 5.61 eV, against a measured 3.43 (Liu et al., MRS Proceedings) and 6.02 (Physical Review B 82, 075208, 2010). So these values are this method's, and aren't known to be a real contact's.", "properties": {}}, "notes": ["across this face the ordered alloy is a stack of pure planes, and each face is tried with only three of its four endings, so which parent compound's layer the contact meets, and a surplus of up to a plane, needn't be a preference", "on this polar face the barrier is rough, as the potential's slope in the semiconductor's middle is followed in a straight line to the face", "every interface is clean and at 0 K; the search lets the outer 3 to 4 Å of each crystal mix, which for a reactive metal can take up most or all of the contact, as that may be only 11 Å thick", "the search is short and can miss the lowest arrangement, and the barriers have no image lowering or band bending", "the k-mesh is shifted to leave out the zone's centre, so states at a band's very edge aren't sampled; a negative barrier means that the Fermi level lies in the band, and its size is rough", "VASP supplied the band edges' small steps from the k-mesh to the true extrema, and the spin–orbit shift", "the two mixed elements' chemical potentials differ as the energies of formation of AlN and GaN do, or as nearly as the contact allows", "in choosing the cells, any more or less N than a stoichiometric face has was priced at whichever end of the semiconductor's range of chemical potentials favours it least", "AlGaN₂ is an ordered crystal, which stands for the alloy with equal parts", "the search could add or remove outer atoms, so the element that meets the contact needn't be the one that usually ends this face"], "electron_barrier_eV": 0.97, "hole_barrier_eV": 3.22, "hse06_band_gap_eV": 4.18, "interface_energy_J_per_m2": 1.64, "interface_energy_with_no_reservoir_J_per_m2": 1.64, "values_are": "means over the cells", "cells_without_a_result": 0, "barrier_standard_error_eV": 0.39, "barrier_standard_error_is": "from these cells' scatter", "chemical_potentials_against_the_elements_eV": {"Al": -0.73, "Ga": 0.0, "N": -1.91, "Au": 0.0}, "cells": [{"contact_face": "(111)", "contact_strains_percent": [-2.1, -2.1], "area_angstrom2": 60.0, "formula": "Al59Au12Ga28N63", "electron_barrier_eV": 1.36, "hole_barrier_eV": 2.83, "interface_energy_J_per_m2": 1.53, "rough_electron_barrier_at_the_opposite_face_eV": 1.57, "k_mesh": [4, 4, 1], "largest_force_eV_per_angstrom": 0.102, "relaxation_settled": true, "thickest_mixed_layer_angstrom": 0.0, "contact_atoms": 43, "contact_atoms_over_3.6_angstrom_from_the_semiconductors": 21, "structure_from_the_learned_potential": {"lattice_angstrom": [[-1.573, 8.172, 0.0], [-6.291, -5.448, 0.0], [1.008, 3.26, 33.727]], "species": ["Al", "Au", "Au", "Au", "Au", "Al", "Al", "Al", "Al", "Al", "N", "N", "N", "N", "N", "N", "N", "Ga", "Al", "Ga", "Al", "Ga", "Ga", "Ga", "N", "N", "N", "N", "N", "N", "N", "Al", "Al", "Al", "Al", "Al", "Al", "Al", "N", "N", "N", "N", "N", "N", "N", "Ga", "Ga", "Ga", "Ga", "Ga", "Ga", "Ga", "N", "N", "N", "N", "N", "N", "N", "Al", "Al", "Al", "Al", "Al", "Al", "Al", "N", "N", "N", "N", "N", "N", "N", "Ga", "Ga", "Ga", "Ga", "Ga", "Ga", "Ga", "N", "N", "N", "N", "N", "N", "N", "Al", "Al", "Al", "Al", "Al", "Al", "Al", "N", "N", "N", "N", "N", "N", "N", "Ga", "Ga", "Ga", "Ga", "Ga", "Ga", "Ga", "Al", "N", "N", "N", "N", "N", "N", "N", "Al", "Al", "Al", "Al", "Al", "Al", "Al", "Al", "N", "Al", "N", "N", "N", "N", "Ga", "N", "N", "Al", "Al", "Ga", "Al", "Au", "Au", "Au", "Au", "Al", "Al", "Al", "Al", "Al", "Al", "Al", "Al", "Al", "Au", "Au", "Au", "Au", "Al", "Al", "Al", "Al", "Al", "Al", "Al", "Al"], "cartesian_positions_angstrom": [[-4.944, 4.666, -18.134], [-5.791, -3.908, -13.689], [-2.457, -1.216, -13.668], [-3.489, 2.966, -13.528], [-6.637, 0.078, -13.214], [-1.773, 7.698, -12.421], [-3.831, 0.47, -12.388], [-1.162, 3.024, -12.391], [-2.981, 5.195, -12.19], [-5.578, 3.982, -11.905], [-3.201, 0.111, -10.585], [-1.65, 8.073, -10.556], [-4.609, -2.884, -10.548], [-1.547, 2.733, -10.541], [-6.25, -0.032, -10.484], [-4.778, 2.82, -10.506], [-3.123, 5.474, -10.368], [-4.713, -0.993, -9.935], [-3.181, 1.898, -9.927], [-6.273, -3.688, -9.882], [-1.652, -0.866, -9.88], [-6.29, 1.762, -9.855], [-1.494, 4.553, -9.78], [-4.652, 4.557, -9.612], [-3.157, 1.838, -8.005], [-1.594, -0.89, -7.977], [-4.706, -0.938, -7.941], [-6.29, -3.643, -7.924], [-6.295, 1.814, -7.894], [-1.569, 4.536, -7.854], [-4.702, 4.546, -7.749], [-3.156, 0.013, -7.363], [-0.01, -0.006, -7.332], [-1.584, 2.711, -7.329], [-6.27, -0.009, -7.322], [-4.717, 2.702, -7.292], [-4.736, -2.72, -7.283], [-3.121, 5.483, -7.276], [-4.73, -2.722, -5.411], [-6.282, -0.003, -5.435], [-3.147, 0.006, -5.464], [-4.717, 2.713, -5.416], [-0.006, -0.0, -5.443], [-1.58, 2.715, -5.442], [-3.136, 5.464, -5.406], [-6.299, -3.635, -4.753], [-1.566, 4.536, -4.758], [-4.713, -0.902, -4.755], [-6.297, 1.812, -4.756], [-1.578, -0.894, -4.752], [-3.146, 1.81, -4.752], [-4.717, 4.54, -4.757], [-6.291, -3.632, -2.798], [-1.573, 4.54, -2.798], [-4.718, -0.908, -2.798], [-6.291, 1.816, -2.798], [-1.573, -0.908, -2.798], [-3.145, 1.816, -2.798], [-4.718, 4.54, -2.798], [-4.718, -2.724, -2.226], [-6.291, 0.0, -2.226], [-3.145, 0.0, -2.226], [-4.718, 2.724, -2.226], [0.0, 0.0, -2.226], [-1.573, 2.724, -2.226], [-3.145, 5.448, -2.226], [-4.718, -2.724, -0.334], [-6.291, 0.0, -0.334], [-3.145, 0.0, -0.334], [-4.718, 2.724, -0.334], [0.0, 0.0, -0.334], [-1.573, 2.724, -0.334], [-3.145, 5.448, -0.334], [-6.291, -3.632, 0.334], [-1.573, 4.54, 0.334], [-4.718, -0.908, 0.334], [-6.291, 1.816, 0.334], [-1.573, -0.908, 0.334], [-3.145, 1.816, 0.334], [-4.718, 4.54, 0.334], [-6.291, -3.632, 2.3], [-1.573, 4.54, 2.3], [-4.718, -0.908, 2.3], [-6.291, 1.816, 2.3], [-1.573, -0.908, 2.3], [-3.145, 1.816, 2.3], [-4.718, 4.54, 2.3], [-4.718, -2.724, 2.872], [-6.291, 0.0, 2.872], [-3.145, 0.0, 2.872], [-4.718, 2.724, 2.872], [0.0, 0.0, 2.872], [-1.573, 2.724, 2.872], [-3.145, 5.448, 2.872], [-4.72, -2.724, 4.774], [-6.29, 0.002, 4.775], [-3.15, 0.003, 4.775], [-4.723, 2.717, 4.772], [0.003, -0.001, 4.774], [-1.574, 2.722, 4.774], [-3.143, 5.452, 4.778], [-6.292, -3.634, 5.42], [-1.567, 4.538, 5.419], [-4.72, -0.906, 5.42], [-6.294, 1.813, 5.433], [-1.573, -0.896, 5.42], [-3.148, 1.819, 5.424], [-4.717, 4.532, 5.406], [-3.148, 5.465, 7.891], [-6.295, 1.806, 7.42], [-6.281, -3.631, 7.4], [-3.148, 1.819, 7.409], [-4.724, -0.909, 7.406], [-1.575, -0.879, 7.403], [-1.568, 4.532, 7.402], [-4.712, 4.522, 7.376], [-6.297, -0.006, 7.977], [-4.696, -2.733, 7.918], [-3.163, 0.009, 7.953], [-1.567, 2.712, 7.947], [-7.854, 2.734, 7.982], [-4.726, 2.712, 7.967], [-1.646, 4.523, 10.403], [-4.638, 4.519, 10.406], [-6.319, -0.08, 9.915], [-4.752, -0.974, 10.443], [-4.635, -2.753, 9.833], [-1.553, 2.7, 9.884], [-7.844, 2.802, 9.898], [-4.697, 2.716, 9.9], [-1.604, -0.846, 10.472], [-3.248, 0.042, 9.883], [-3.152, 5.47, 9.769], [-6.231, -3.572, 10.471], [-3.132, 1.846, 10.482], [-6.303, 1.79, 10.647], [-2.144, 6.384, 12.749], [-6.156, 1.608, 13.225], [-3.007, 4.089, 12.668], [-2.348, -0.1, 12.947], [-5.515, -2.536, 12.81], [-3.596, 1.959, 13.672], [-0.92, 4.309, 14.054], [-3.105, -2.54, 13.813], [-0.106, 0.767, 13.71], [-5.582, -2.736, 15.648], [-4.709, -0.38, 13.904], [-6.394, 0.981, 15.793], [-3.084, 3.881, 15.669], [-5.578, 3.373, 15.023], [0.016, 0.287, 16.459], [-3.183, -2.566, 16.634], [-0.898, 4.301, 16.776], [-3.97, 1.588, 16.556], [-4.71, -0.665, 17.518], [-1.648, 1.99, 17.525], [-5.428, 3.343, 17.851], [-2.46, 6.192, 17.572], [0.016, 0.21, 18.992], [-3.227, -2.582, 19.359], [-0.889, 4.4, 19.315], [-3.894, 1.626, 19.485]]}, "structure_relaxed_in_r2scan": {"lattice_angstrom": [[-1.573, 8.172, 0.0], [-6.291, -5.448, 0.0], [1.085, 3.308, 33.753]], "species": ["Al", "Au", "Au", "Au", "Au", "Al", "Al", "Al", "Al", "Al", "N", "N", "N", "N", "N", "N", "N", "Ga", "Al", "Ga", "Al", "Ga", "Ga", "Ga", "N", "N", "N", "N", "N", "N", "N", "Al", "Al", "Al", "Al", "Al", "Al", "Al", "N", "N", "N", "N", "N", "N", "N", "Ga", "Ga", "Ga", "Ga", "Ga", "Ga", "Ga", "N", "N", "N", "N", "N", "N", "N", "Al", "Al", "Al", "Al", "Al", "Al", "Al", "N", "N", "N", "N", "N", "N", "N", "Ga", "Ga", "Ga", "Ga", "Ga", "Ga", "Ga", "N", "N", "N", "N", "N", "N", "N", "Al", "Al", "Al", "Al", "Al", "Al", "Al", "N", "N", "N", "N", "N", "N", "N", "Ga", "Ga", "Ga", "Ga", "Ga", "Ga", "Ga", "Al", "N", "N", "N", "N", "N", "N", "N", "Al", "Al", "Al", "Al", "Al", "Al", "Al", "Al", "N", "Al", "N", "N", "N", "N", "Ga", "N", "N", "Al", "Al", "Ga", "Al", "Au", "Au", "Au", "Au", "Al", "Al", "Al", "Al", "Al", "Al", "Al", "Al", "Al", "Au", "Au", "Au", "Au", "Al", "Al", "Al", "Al", "Al", "Al", "Al", "Al"], "cartesian_positions_angstrom": [[-4.946, 4.691, -18.032], [-5.775, -3.868, -13.686], [-2.437, -1.215, -13.687], [-3.501, 2.968, -13.54], [-6.654, 0.082, -13.177], [-1.764, 7.726, -12.417], [-3.791, 0.469, -12.401], [-1.189, 3.01, -12.388], [-2.973, 5.212, -12.186], [-5.534, 3.976, -11.908], [-3.199, 0.118, -10.574], [-1.644, 8.075, -10.541], [-4.598, -2.879, -10.519], [-1.547, 2.732, -10.526], [-6.248, -0.033, -10.472], [-4.78, 2.819, -10.466], [-3.116, 5.478, -10.358], [-4.703, -0.992, -9.943], [-3.182, 1.902, -9.925], [-6.263, -3.686, -9.891], [-1.65, -0.863, -9.888], [-6.291, 1.765, -9.852], [-1.495, 4.55, -9.782], [-4.645, 4.56, -9.604], [-3.155, 1.837, -7.988], [-1.594, -0.89, -7.968], [-4.707, -0.935, -7.928], [-6.289, -3.642, -7.914], [-6.298, 1.811, -7.877], [-1.567, 4.537, -7.842], [-4.699, 4.548, -7.733], [-3.156, 0.013, -7.364], [-0.011, -0.004, -7.334], [-1.582, 2.711, -7.33], [-6.269, -0.01, -7.322], [-4.717, 2.702, -7.294], [-4.734, -2.72, -7.287], [-3.12, 5.484, -7.276], [-4.728, -2.723, -5.404], [-6.281, -0.004, -5.425], [-3.146, 0.005, -5.455], [-4.716, 2.713, -5.409], [-0.005, -0.001, -5.436], [-1.579, 2.716, -5.433], [-3.134, 5.465, -5.397], [-6.298, -3.636, -4.757], [-1.564, 4.536, -4.762], [-4.711, -0.904, -4.758], [-6.297, 1.812, -4.761], [-1.577, -0.894, -4.755], [-3.145, 1.81, -4.755], [-4.715, 4.54, -4.763], [-6.291, -3.632, -2.798], [-1.573, 4.54, -2.798], [-4.718, -0.908, -2.798], [-6.291, 1.816, -2.798], [-1.573, -0.908, -2.798], [-3.145, 1.816, -2.798], [-4.718, 4.54, -2.798], [-4.718, -2.724, -2.226], [-6.291, 0.0, -2.226], [-3.145, 0.0, -2.226], [-4.718, 2.724, -2.226], [0.0, 0.0, -2.226], [-1.573, 2.724, -2.226], [-3.145, 5.448, -2.226], [-4.718, -2.724, -0.334], [-6.291, 0.0, -0.334], [-3.145, 0.0, -0.334], [-4.718, 2.724, -0.334], [0.0, 0.0, -0.334], [-1.573, 2.724, -0.334], [-3.145, 5.448, -0.334], [-6.291, -3.632, 0.334], [-1.573, 4.54, 0.334], [-4.718, -0.908, 0.334], [-6.291, 1.816, 0.334], [-1.573, -0.908, 0.334], [-3.145, 1.816, 0.334], [-4.718, 4.54, 0.334], [-6.291, -3.632, 2.3], [-1.573, 4.54, 2.3], [-4.718, -0.908, 2.3], [-6.291, 1.816, 2.3], [-1.573, -0.908, 2.3], [-3.145, 1.816, 2.3], [-4.718, 4.54, 2.3], [-4.718, -2.724, 2.872], [-6.291, 0.0, 2.872], [-3.145, 0.0, 2.872], [-4.718, 2.724, 2.872], [0.0, 0.0, 2.872], [-1.573, 2.724, 2.872], [-3.145, 5.448, 2.872], [-4.725, -2.726, 4.769], [-6.299, -0.001, 4.77], [-3.154, 0.0, 4.771], [-4.728, 2.715, 4.764], [-0.003, -0.002, 4.767], [-1.58, 2.719, 4.766], [-3.151, 5.45, 4.769], [-6.299, -3.637, 5.427], [-1.581, 4.534, 5.424], [-4.728, -0.91, 5.426], [-6.3, 1.814, 5.437], [-1.577, -0.901, 5.428], [-3.155, 1.818, 5.43], [-4.722, 4.529, 5.413], [-3.167, 5.459, 7.928], [-6.309, 1.809, 7.408], [-6.3, -3.638, 7.393], [-3.162, 1.822, 7.398], [-4.739, -0.915, 7.4], [-1.586, -0.89, 7.395], [-1.596, 4.527, 7.387], [-4.722, 4.517, 7.369], [-6.329, -0.006, 7.969], [-4.71, -2.75, 7.929], [-3.169, 0.011, 7.952], [-1.58, 2.712, 7.97], [-7.869, 2.726, 8.003], [-4.741, 2.712, 7.99], [-1.671, 4.514, 10.457], [-4.659, 4.516, 10.478], [-6.371, -0.079, 9.862], [-4.784, -0.973, 10.344], [-4.651, -2.771, 9.816], [-1.566, 2.695, 9.892], [-7.859, 2.786, 9.905], [-4.714, 2.716, 9.91], [-1.633, -0.834, 10.526], [-3.25, 0.054, 9.853], [-3.179, 5.467, 9.803], [-6.239, -3.589, 10.505], [-3.147, 1.848, 10.493], [-6.315, 1.766, 10.666], [-2.129, 6.343, 12.752], [-6.145, 1.567, 13.307], [-3.022, 4.047, 12.774], [-2.265, -0.128, 13.105], [-5.568, -2.67, 12.843], [-3.57, 1.863, 13.834], [-0.799, 4.41, 14.046], [-3.106, -2.455, 13.884], [-0.039, 0.673, 13.83], [-5.511, -2.699, 15.626], [-4.717, -0.374, 12.912], [-6.24, 1.038, 15.829], [-2.977, 3.957, 15.682], [-5.469, 3.412, 14.977], [0.144, 0.36, 16.52], [-3.117, -2.496, 16.655], [-0.772, 4.365, 16.761], [-3.865, 1.701, 16.612], [-4.609, -0.584, 17.55], [-1.528, 2.106, 17.545], [-5.336, 3.454, 17.85], [-2.355, 6.226, 17.576], [0.107, 0.234, 19.033], [-3.161, -2.519, 19.392], [-0.793, 4.482, 19.303], [-3.813, 1.71, 19.42]]}}, {"contact_face": "(111)", "contact_strains_percent": [-2.1, -2.1], "area_angstrom2": 60.0, "formula": "Al61Au16Ga28N60", "electron_barrier_eV": 0.58, "hole_barrier_eV": 3.6, "interface_energy_J_per_m2": 1.75, "rough_electron_barrier_at_the_opposite_face_eV": 2.73, "k_mesh": [4, 4, 1], "largest_force_eV_per_angstrom": 0.042, "relaxation_settled": true, "thickest_mixed_layer_angstrom": 0.0, "contact_atoms": 49, "contact_atoms_over_3.6_angstrom_from_the_semiconductors": 31, "structure_from_the_learned_potential": {"lattice_angstrom": [[-1.573, 8.172, 0.0], [-6.291, -5.448, 0.0], [-0.409, 1.77, 36.207]], "species": ["Al", "Al", "Al", "Au", "Au", "Au", "Au", "Ga", "Al", "Al", "Al", "N", "N", "N", "N", "N", "N", "N", "Ga", "Ga", "Ga", "Al", "Ga", "Ga", "Ga", "N", "N", "N", "N", "N", "N", "N", "Al", "Al", "Al", "Al", "Al", "Al", "Al", "N", "N", "N", "N", "N", "N", "N", "Ga", "Ga", "Ga", "Ga", "Ga", "Ga", "Ga", "N", "N", "N", "N", "N", "N", "N", "Al", "Al", "Al", "Al", "Al", "Al", "Al", "N", "N", "N", "N", "N", "N", "N", "Ga", "Ga", "Ga", "Ga", "Ga", "Ga", "Ga", "N", "N", "N", "N", "N", "N", "N", "Al", "Al", "Al", "Al", "Al", "Al", "Al", "N", "N", "N", "N", "N", "N", "N", "Ga", "Ga", "Ga", "Ga", "Ga", "Ga", "Ga", "Al", "Al", "Al", "N", "N", "N", "N", "N", "N", "Al", "N", "Al", "Al", "Al", "N", "N", "Al", "N", "N", "Al", "Al", "Al", "Al", "Al", "Au", "Au", "Au", "Au", "Al", "Al", "Al", "Al", "Al", "Al", "Al", "Al", "Au", "Au", "Au", "Au", "Al", "Al", "Al", "Al", "Al", "Al", "Al", "Al", "Au", "Au", "Au", "Au", "Al", "Al", "Al", "Al"], "cartesian_positions_angstrom": [[-2.246, 1.292, -14.077], [-6.297, 2.874, -14.066], [-5.619, -1.464, -14.013], [-4.707, 0.904, -13.61], [-0.633, -0.424, -12.954], [-4.003, -3.049, -12.931], [-1.656, 3.421, -12.919], [-6.755, 0.289, -12.301], [-3.185, -0.554, -12.282], [-4.258, 2.944, -12.258], [-3.119, 5.437, -12.254], [-3.156, -0.054, -10.494], [-4.679, -2.731, -10.569], [-1.589, 2.759, -10.565], [-4.71, 2.705, -10.47], [-6.327, 0.074, -10.427], [-3.145, 5.436, -10.391], [-7.848, 2.672, -10.53], [-6.289, -3.646, -10.041], [-3.103, 1.787, -9.858], [-4.765, -0.937, -9.859], [-6.295, 1.859, -9.853], [-1.532, -0.898, -9.795], [-4.748, 4.549, -9.789], [-1.569, 4.51, -9.779], [-6.284, 1.83, -7.946], [-3.137, 1.803, -7.903], [-4.73, -0.91, -7.902], [-6.291, -3.628, -7.961], [-4.723, 4.538, -7.856], [-1.572, -0.908, -7.857], [-1.572, 4.535, -7.847], [-6.281, -5.427, -7.34], [-4.742, -2.73, -7.327], [-1.556, 2.706, -7.324], [-6.291, 0.017, -7.321], [-4.715, 2.715, -7.32], [-3.151, -0.008, -7.313], [-3.147, 5.447, -7.292], [-4.727, -2.723, -5.43], [-6.29, 0.008, -5.429], [-3.15, -0.001, -5.424], [-4.717, 2.72, -5.429], [0.005, 0.004, -5.439], [-1.572, 2.717, -5.429], [-3.147, 5.448, -5.409], [-6.292, -3.634, -4.759], [-1.57, 4.537, -4.764], [-4.722, -0.908, -4.761], [-6.292, 1.82, -4.761], [-1.569, -0.903, -4.764], [-3.145, 1.815, -4.76], [-4.724, 4.54, -4.763], [-6.291, -3.632, -2.798], [-1.573, 4.54, -2.798], [-4.718, -0.908, -2.798], [-6.291, 1.816, -2.798], [-1.573, -0.908, -2.798], [-3.145, 1.816, -2.798], [-4.718, 4.54, -2.798], [-4.718, -2.724, -2.226], [-6.291, 0.0, -2.226], [-3.145, 0.0, -2.226], [-4.718, 2.724, -2.226], [0.0, 0.0, -2.226], [-1.573, 2.724, -2.226], [-3.145, 5.448, -2.226], [-4.718, -2.724, -0.334], [-6.291, 0.0, -0.334], [-3.145, 0.0, -0.334], [-4.718, 2.724, -0.334], [0.0, 0.0, -0.334], [-1.573, 2.724, -0.334], [-3.145, 5.448, -0.334], [-6.291, -3.632, 0.334], [-1.573, 4.54, 0.334], [-4.718, -0.908, 0.334], [-6.291, 1.816, 0.334], [-1.573, -0.908, 0.334], [-3.145, 1.816, 0.334], [-4.718, 4.54, 0.334], [-6.291, -3.632, 2.3], [-1.573, 4.54, 2.3], [-4.718, -0.908, 2.3], [-6.291, 1.816, 2.3], [-1.573, -0.908, 2.3], [-3.145, 1.816, 2.3], [-4.718, 4.54, 2.3], [-4.718, -2.724, 2.872], [-6.291, 0.0, 2.872], [-3.145, 0.0, 2.872], [-4.718, 2.724, 2.872], [0.0, 0.0, 2.872], [-1.573, 2.724, 2.872], [-3.145, 5.448, 2.872], [-4.726, -2.715, 4.783], [-6.294, -0.011, 4.777], [-3.144, -0.014, 4.775], [-4.717, 2.73, 4.847], [-0.017, 0.007, 4.778], [-1.566, 2.725, 4.778], [-3.136, 5.458, 4.78], [-6.29, -3.63, 5.43], [-1.576, 4.535, 5.424], [-4.718, -0.899, 5.428], [-6.334, 1.796, 5.375], [-1.575, -0.905, 5.445], [-3.108, 1.785, 5.388], [-4.715, 4.593, 5.393], [-4.719, 2.725, 7.508], [-3.132, 5.463, 8.018], [-4.743, -2.717, 7.965], [-4.72, 4.558, 7.441], [-6.301, 1.812, 7.382], [-1.573, -0.901, 7.424], [-3.144, 1.795, 7.406], [-6.308, -3.637, 7.411], [-4.703, -0.892, 7.411], [-7.858, 2.721, 7.988], [-1.564, 4.537, 7.4], [-3.134, -0.011, 8.031], [-6.281, 0.006, 7.966], [-1.595, 2.726, 7.979], [-7.816, 2.751, 9.849], [-6.268, -0.036, 9.842], [-6.341, -3.603, 10.475], [-1.671, 2.746, 9.855], [-3.153, -0.078, 9.941], [-4.75, -1.067, 10.364], [-1.667, 4.603, 10.307], [-3.004, 1.692, 10.795], [-6.556, 1.612, 10.744], [-1.508, -0.789, 10.682], [-4.881, -2.644, 12.352], [-4.924, 2.64, 12.344], [-2.064, 5.797, 12.475], [-1.279, 1.203, 12.732], [-7.236, 2.438, 13.487], [-4.218, 4.878, 13.397], [-7.039, -1.728, 13.347], [-3.619, 0.823, 13.509], [-4.407, -1.54, 14.862], [-1.198, 1.341, 15.259], [-5.013, 2.724, 15.109], [-1.977, 5.59, 15.091], [-4.296, 5.004, 16.045], [-7.383, 2.329, 16.089], [-3.587, 0.76, 16.051], [-6.747, -1.766, 15.943], [-5.935, 0.432, 17.004], [-2.785, 3.111, 16.95], [-5.103, -3.532, 16.953], [-1.913, -0.931, 17.022], [-4.277, 5.003, 18.67], [-7.491, 2.305, 18.702], [-3.558, 0.809, 18.691], [-6.706, -1.804, 18.578], [-2.678, 3.105, 19.56], [-5.977, 0.392, 19.632], [-1.945, -0.936, 19.655], [-5.124, -3.524, 19.568], [-4.237, -1.303, 20.681], [-1.147, 1.246, 20.644], [-5.118, 2.736, 20.14], [-2.078, 5.431, 20.685]]}, "structure_relaxed_in_r2scan": {"lattice_angstrom": [[-1.573, 8.172, 0.0], [-6.291, -5.448, 0.0], [-0.455, 1.727, 36.171]], "species": ["Al", "Al", "Al", "Au", "Au", "Au", "Au", "Ga", "Al", "Al", "Al", "N", "N", "N", "N", "N", "N", "N", "Ga", "Ga", "Ga", "Al", "Ga", "Ga", "Ga", "N", "N", "N", "N", "N", "N", "N", "Al", "Al", "Al", "Al", "Al", "Al", "Al", "N", "N", "N", "N", "N", "N", "N", "Ga", "Ga", "Ga", "Ga", "Ga", "Ga", "Ga", "N", "N", "N", "N", "N", "N", "N", "Al", "Al", "Al", "Al", "Al", "Al", "Al", "N", "N", "N", "N", "N", "N", "N", "Ga", "Ga", "Ga", "Ga", "Ga", "Ga", "Ga", "N", "N", "N", "N", "N", "N", "N", "Al", "Al", "Al", "Al", "Al", "Al", "Al", "N", "N", "N", "N", "N", "N", "N", "Ga", "Ga", "Ga", "Ga", "Ga", "Ga", "Ga", "Al", "Al", "Al", "N", "N", "N", "N", "N", "N", "Al", "N", "Al", "Al", "Al", "N", "N", "Al", "N", "N", "Al", "Al", "Al", "Al", "Al", "Au", "Au", "Au", "Au", "Al", "Al", "Al", "Al", "Al", "Al", "Al", "Al", "Au", "Au", "Au", "Au", "Al", "Al", "Al", "Al", "Al", "Al", "Al", "Al", "Au", "Au", "Au", "Au", "Al", "Al", "Al", "Al"], "cartesian_positions_angstrom": [[-2.304, 1.325, -14.09], [-6.307, 2.905, -14.05], [-5.641, -1.464, -13.981], [-4.749, 0.912, -13.564], [-0.656, -0.407, -12.995], [-4.041, -3.036, -12.893], [-1.673, 3.412, -12.903], [-6.801, 0.308, -12.29], [-3.171, -0.534, -12.286], [-4.276, 2.973, -12.24], [-3.14, 5.433, -12.254], [-3.152, -0.054, -10.493], [-4.681, -2.728, -10.547], [-1.584, 2.759, -10.541], [-4.708, 2.704, -10.455], [-6.333, 0.079, -10.417], [-3.149, 5.435, -10.386], [-7.839, 2.675, -10.482], [-6.288, -3.646, -10.041], [-3.097, 1.787, -9.859], [-4.768, -0.934, -9.865], [-6.294, 1.864, -9.844], [-1.528, -0.899, -9.796], [-4.749, 4.552, -9.783], [-1.572, 4.51, -9.778], [-6.28, 1.828, -7.926], [-3.137, 1.803, -7.889], [-4.729, -0.908, -7.891], [-6.291, -3.626, -7.936], [-4.722, 4.538, -7.838], [-1.575, -0.909, -7.844], [-1.574, 4.537, -7.832], [-6.28, -5.427, -7.346], [-4.742, -2.728, -7.328], [-1.556, 2.707, -7.325], [-6.29, 0.016, -7.322], [-4.713, 2.715, -7.319], [-3.152, -0.008, -7.314], [-3.148, 5.448, -7.292], [-4.724, -2.722, -5.42], [-6.289, 0.006, -5.419], [-3.149, -0.002, -5.414], [-4.715, 2.72, -5.418], [0.006, 0.003, -5.43], [-1.571, 2.717, -5.418], [-3.146, 5.448, -5.398], [-6.29, -3.635, -4.768], [-1.569, 4.536, -4.771], [-4.721, -0.908, -4.767], [-6.292, 1.819, -4.767], [-1.568, -0.903, -4.771], [-3.144, 1.814, -4.766], [-4.723, 4.539, -4.77], [-6.291, -3.632, -2.798], [-1.573, 4.54, -2.798], [-4.718, -0.908, -2.798], [-6.291, 1.816, -2.798], [-1.573, -0.908, -2.798], [-3.145, 1.816, -2.798], [-4.718, 4.54, -2.798], [-4.718, -2.724, -2.226], [-6.291, 0.0, -2.226], [-3.145, 0.0, -2.226], [-4.718, 2.724, -2.226], [0.0, 0.0, -2.226], [-1.573, 2.724, -2.226], [-3.145, 5.448, -2.226], [-4.718, -2.724, -0.334], [-6.291, 0.0, -0.334], [-3.145, 0.0, -0.334], [-4.718, 2.724, -0.334], [0.0, 0.0, -0.334], [-1.573, 2.724, -0.334], [-3.145, 5.448, -0.334], [-6.291, -3.632, 0.334], [-1.573, 4.54, 0.334], [-4.718, -0.908, 0.334], [-6.291, 1.816, 0.334], [-1.573, -0.908, 0.334], [-3.145, 1.816, 0.334], [-4.718, 4.54, 0.334], [-6.291, -3.632, 2.3], [-1.573, 4.54, 2.3], [-4.718, -0.908, 2.3], [-6.291, 1.816, 2.3], [-1.573, -0.908, 2.3], [-3.145, 1.816, 2.3], [-4.718, 4.54, 2.3], [-4.718, -2.724, 2.872], [-6.291, 0.0, 2.872], [-3.145, 0.0, 2.872], [-4.718, 2.724, 2.872], [0.0, 0.0, 2.872], [-1.573, 2.724, 2.872], [-3.145, 5.448, 2.872], [-4.715, -2.726, 4.78], [-6.282, -0.002, 4.767], [-3.138, -0.007, 4.77], [-4.712, 2.729, 4.792], [-0.001, -0.002, 4.775], [-1.574, 2.715, 4.769], [-3.146, 5.448, 4.774], [-6.29, -3.632, 5.429], [-1.569, 4.536, 5.41], [-4.709, -0.907, 5.426], [-6.295, 1.812, 5.406], [-1.57, -0.914, 5.444], [-3.137, 1.799, 5.419], [-4.714, 4.554, 5.435], [-4.714, 2.718, 7.833], [-3.103, 5.445, 8.05], [-4.742, -2.713, 7.998], [-4.718, 4.545, 7.463], [-6.281, 1.818, 7.39], [-1.564, -0.916, 7.407], [-3.153, 1.792, 7.416], [-6.3, -3.632, 7.397], [-4.699, -0.904, 7.393], [-7.858, 2.722, 7.976], [-1.552, 4.53, 7.35], [-3.125, -0.031, 8.028], [-6.28, -0.004, 7.951], [-1.591, 2.73, 7.966], [-7.811, 2.786, 9.832], [-6.291, -0.04, 9.829], [-6.357, -3.579, 10.476], [-1.677, 2.77, 9.846], [-3.146, -0.095, 9.94], [-4.768, -1.04, 10.374], [-1.743, 4.648, 10.252], [-3.039, 1.713, 10.728], [-6.548, 1.63, 10.68], [-1.485, -0.684, 10.742], [-4.916, -2.534, 12.392], [-4.947, 2.648, 12.322], [-2.071, 5.81, 12.477], [-1.3, 1.24, 12.69], [-7.276, 2.469, 13.475], [-4.26, 4.916, 13.404], [-7.087, -1.719, 13.404], [-3.614, 0.868, 13.505], [-4.416, -1.449, 14.918], [-1.231, 1.388, 15.232], [-5.048, 2.729, 15.096], [-2.0, 5.579, 15.093], [-4.336, 5.012, 16.009], [-7.427, 2.338, 16.042], [-3.61, 0.801, 16.044], [-6.756, -1.749, 15.978], [-5.95, 0.45, 16.996], [-2.8, 3.132, 16.908], [-5.14, -3.548, 16.951], [-1.965, -0.917, 16.984], [-4.314, 5.032, 18.635], [-7.533, 2.312, 18.664], [-3.57, 0.825, 18.669], [-6.718, -1.774, 18.609], [-2.732, 3.146, 19.487], [-5.989, 0.439, 19.629], [-1.978, -0.919, 19.614], [-5.149, -3.532, 19.552], [-4.259, -1.309, 20.67], [-1.207, 1.278, 20.575], [-5.127, 2.765, 20.155], [-2.132, 5.434, 20.666]]}}], "run_times": ["structure search with the learned potential PET-MAD, 2 runs (162 to 165 atoms): 637 to 951 s each on 16 vCPUs (AMD EPYC).", "r²SCAN relaxation in our DFT code, 2 runs (162 to 165 atoms): 274 to 335 s each on 16 vCPUs (Intel Xeon).", "r²SCAN single point in our DFT code (162 atoms): 909 s on 16 vCPUs (Intel Xeon).", "r²SCAN single point in our DFT code (165 atoms): 219 s on 16 vCPUs (Intel Xeon)."]}